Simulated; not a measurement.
{"series": "Atoms on an outer site of N, in monolayer MoSi₂N₄", "what_changes": "what is put in", "about": "These values are gathered from the members' own records, and the series may have further members that aren't given here. A pair of members is compared in the methods that have both. The methods disagree on it if two put it in opposite orders, each by more than any stated margin, and it's otherwise too close to tell if one is within that margin. Signs are counted likewise. A percentage is null where the mean size is within the margin. Agreement between methods doesn't show that they're right.", "quantities": [{"quantity": "the neutral defect's formation energy, with every element from its own phase, in eV", "methods_and_checks": ["Plane-wave DFT, of single defects or pairs in free-standing monolayers, in cells of 72 to 252 sites at Γ, with no spin–orbit coupling. Each charge's lowest shape and spin was searched for, and charged cells are corrected to a lone defect. HSE06, r²SCAN+rVV10 and rev-vdW-DF2 are relaxed on their own lattices. The screened hybrid, whose exact exchange follows the sheet's screening, is a single point on HSE06's structure. X_Y is X on a site of Y, v a vacancy, ad an adatom and i an interstitial. The levels missed their lab check, by about 15% of the gap against 12 that were measured on substrates, and ordered those no better than chance. HSE06's type of doping was right in 24 of 26 cases. No formation energy was checked against a measurement."], "members": [{"member": "v_N", "HSE06": 5.5, "r²SCAN+rVV10": 5.69, "rev-vdW-DF2": 5.24}, {"member": "C_N", "note": "A carrier spreads over the cell, so this value depends on the cell's size. In r²SCAN+rVV10 it moves by +0.09 eV from Γ to the zone's boundary.", "HSE06": 3.74, "r²SCAN+rVV10": 3.58, "rev-vdW-DF2": 3.33}, {"member": "O_N", "note": "A carrier spreads over the cell, so this value depends on the cell's size. In r²SCAN+rVV10 it moves by +0.32 eV from Γ to the zone's boundary.", "HSE06": 0.18, "r²SCAN+rVV10": 0.21, "rev-vdW-DF2": 0.1}, {"member": "F_N", "HSE06": 1.04, "r²SCAN+rVV10": 1.08, "rev-vdW-DF2": 0.81}, {"member": "Si_N", "note": "A carrier spreads over the cell, so this value depends on the cell's size. In r²SCAN+rVV10 it moves by +0.12 eV from Γ to the zone's boundary.", "HSE06": 5.73, "r²SCAN+rVV10": 5.64, "rev-vdW-DF2": 5.03}, {"member": "P_N", "HSE06": 2.51, "r²SCAN+rVV10": 2.71, "rev-vdW-DF2": 2.48}, {"member": "S_N", "note": "A carrier spreads over the cell, so this value depends on the cell's size. In r²SCAN+rVV10 it moves by +0.31 eV from Γ to the zone's boundary.", "HSE06": 3.38, "r²SCAN+rVV10": 3.57, "rev-vdW-DF2": 3.37}, {"member": "Cl_N", "HSE06": 3.74, "r²SCAN+rVV10": 3.69, "rev-vdW-DF2": 3.31}, {"member": "Se_N", "note": "A carrier spreads over the cell, so this value depends on the cell's size. In r²SCAN+rVV10 it moves by +0.31 eV from Γ to the zone's boundary.", "HSE06": 4.11, "r²SCAN+rVV10": 4.35, "rev-vdW-DF2": 4.14}, {"member": "Mo_N", "HSE06": 7.07, "r²SCAN+rVV10": 7.58, "rev-vdW-DF2": 7.49}, {"member": "Te_N", "HSE06": 5.25, "r²SCAN+rVV10": 5.4, "rev-vdW-DF2": 5.04}], "agreement": {"margin": 0.1, "all methods": {"on_each_member's_sign": {"agree": 10, "disagree": 0, "too_close_to_tell": 1}, "on_each_pair's_order": {"agree": 50, "disagree": 1, "too_close_to_tell": 4}}, "r²SCAN+rVV10 against HSE06": {"on_each_member's_sign": {"agree": 11, "disagree": 0}, "on_each_pair's_order": {"agree": 52, "disagree": 0, "too_close_to_tell": 3}, "mean_difference": 0.114, "mean_absolute_difference_as_percent_of_the_mean_size": 4.4, "mean_absolute_difference_in_changes_between_members_as_percent_of_their_mean_size": 8.9}, "rev-vdW-DF2 against HSE06": {"on_each_member's_sign": {"agree": 10, "disagree": 0, "too_close_to_tell": 1}, "on_each_pair's_order": {"agree": 50, "disagree": 1, "too_close_to_tell": 4}, "mean_difference": -0.174, "mean_absolute_difference_as_percent_of_the_mean_size": 6.7, "mean_absolute_difference_in_changes_between_members_as_percent_of_their_mean_size": 14.0}}}, {"quantity": "the (+1/0) level, in eV above the middle of each method's own gap", "methods_and_checks": ["Plane-wave DFT, of single defects or pairs in free-standing monolayers, in cells of 72 to 252 sites at Γ, with no spin–orbit coupling. Each charge's lowest shape and spin was searched for, and charged cells are corrected to a lone defect. HSE06, r²SCAN+rVV10 and rev-vdW-DF2 are relaxed on their own lattices. The screened hybrid, whose exact exchange follows the sheet's screening, is a single point on HSE06's structure. X_Y is X on a site of Y, v a vacancy, ad an adatom and i an interstitial. The levels missed their lab check, by about 15% of the gap against 12 that were measured on substrates, and ordered those no better than chance. HSE06's type of doping was right in 24 of 26 cases. No formation energy was checked against a measurement."], "members": [{"member": "v_N", "note": "HSE06's gap is 2.28 eV.", "HSE06": -0.5, "screened hybrid": -0.57, "r²SCAN+rVV10": -0.66, "rev-vdW-DF2": -0.63}, {"member": "C_N", "note": "No such level was found in or near the gap."}, {"member": "O_N", "note": "HSE06's gap is 2.28 eV. A carrier spreads over the cell, so this is a shallow, band-like level whose depth is mostly set by the cell's size, above all in the screened hybrid. In r²SCAN+rVV10 it moves by +0.32 eV from Γ to the zone's boundary.", "HSE06": 0.71, "screened hybrid": 0.73, "r²SCAN+rVV10": 0.6, "rev-vdW-DF2": 0.55}, {"member": "F_N", "note": "No such level was found in or near the gap."}, {"member": "Si_N", "note": "No such level was found in or near the gap."}, {"member": "P_N", "note": "No such level was found in or near the gap."}, {"member": "S_N", "note": "HSE06's gap is 2.28 eV. A carrier spreads over the cell, so this is a shallow, band-like level whose depth is mostly set by the cell's size, above all in the screened hybrid. In r²SCAN+rVV10 it moves by +0.31 eV from Γ to the zone's boundary.", "HSE06": 0.7, "screened hybrid": 0.73, "r²SCAN+rVV10": 0.6, "rev-vdW-DF2": 0.54}, {"member": "Cl_N", "note": "No such level was found in or near the gap, though a (+2/0) level was."}, {"member": "Se_N", "note": "HSE06's gap is 2.28 eV. A carrier spreads over the cell, so this is a shallow, band-like level whose depth is mostly set by the cell's size, above all in the screened hybrid. In r²SCAN+rVV10 it moves by +0.31 eV from Γ to the zone's boundary.", "HSE06": 0.7, "screened hybrid": 0.72, "r²SCAN+rVV10": 0.59, "rev-vdW-DF2": 0.54}, {"member": "Mo_N", "note": "No such level was found in or near the gap."}, {"member": "Te_N", "note": "HSE06's gap is 2.28 eV.", "HSE06": 0.42, "screened hybrid": 0.34, "r²SCAN+rVV10": 0.22, "rev-vdW-DF2": 0.16}], "agreement": {"margin": 0.1, "all methods": {"on_each_member's_sign": {"agree": 5, "disagree": 0}, "on_each_pair's_order": {"agree": 7, "disagree": 0, "too_close_to_tell": 3}}, "screened hybrid against HSE06": {"on_each_member's_sign": {"agree": 5, "disagree": 0}, "on_each_pair's_order": {"agree": 7, "disagree": 0, "too_close_to_tell": 3}, "mean_difference": -0.016, "mean_absolute_difference_as_percent_of_the_mean_size": 7.3, "mean_absolute_difference_in_changes_between_members_as_percent_of_their_mean_size": 11.5}, "r²SCAN+rVV10 against HSE06": {"on_each_member's_sign": {"agree": 5, "disagree": 0}, "on_each_pair's_order": {"agree": 7, "disagree": 0, "too_close_to_tell": 3}, "mean_difference": -0.136, "mean_absolute_difference_as_percent_of_the_mean_size": 22.4, "mean_absolute_difference_in_changes_between_members_as_percent_of_their_mean_size": 9.3}, "rev-vdW-DF2 against HSE06": {"on_each_member's_sign": {"agree": 5, "disagree": 0}, "on_each_pair's_order": {"agree": 7, "disagree": 0, "too_close_to_tell": 3}, "mean_difference": -0.174, "mean_absolute_difference_as_percent_of_the_mean_size": 28.7, "mean_absolute_difference_in_changes_between_members_as_percent_of_their_mean_size": 9.6}}}, {"quantity": "the (0/-1) level, in eV above the middle of each method's own gap", "methods_and_checks": ["Plane-wave DFT, of single defects or pairs in free-standing monolayers, in cells of 72 to 252 sites at Γ, with no spin–orbit coupling. Each charge's lowest shape and spin was searched for, and charged cells are corrected to a lone defect. HSE06, r²SCAN+rVV10 and rev-vdW-DF2 are relaxed on their own lattices. The screened hybrid, whose exact exchange follows the sheet's screening, is a single point on HSE06's structure. X_Y is X on a site of Y, v a vacancy, ad an adatom and i an interstitial. The levels missed their lab check, by about 15% of the gap against 12 that were measured on substrates, and ordered those no better than chance. HSE06's type of doping was right in 24 of 26 cases. No formation energy was checked against a measurement."], "members": [{"member": "v_N", "note": "HSE06's gap is 2.28 eV.", "HSE06": 0.44, "screened hybrid": 0.5, "r²SCAN+rVV10": 0.39, "rev-vdW-DF2": 0.19}, {"member": "C_N", "note": "HSE06's gap is 2.28 eV. A carrier spreads over the cell, so this is a shallow, band-like level whose depth is mostly set by the cell's size, above all in the screened hybrid. In r²SCAN+rVV10 it moves by -0.09 eV from Γ to the zone's boundary.", "HSE06": -0.68, "screened hybrid": -0.65, "r²SCAN+rVV10": -0.56, "rev-vdW-DF2": -0.49}, {"member": "O_N", "note": "HSE06's gap is 2.28 eV. A carrier spreads over the cell at one of the two charges, so this value depends on the cell's size. In r²SCAN+rVV10 it moves by -0.31 eV from Γ to the zone's boundary. At the charge -1 the carrier is lower when spread over the cell in HSE06, where a higher state that holds it is counted.", "HSE06": 1.53, "screened hybrid": 1.5, "r²SCAN+rVV10": 1.35, "rev-vdW-DF2": 1.09}, {"member": "F_N", "note": "HSE06's gap is 2.28 eV.", "HSE06": 1.07, "screened hybrid": 0.98, "r²SCAN+rVV10": 0.86, "rev-vdW-DF2": 0.86}, {"member": "Si_N", "note": "HSE06's gap is 2.28 eV. A carrier spreads over the cell, so this is a shallow, band-like level whose depth is mostly set by the cell's size, above all in the screened hybrid. In r²SCAN+rVV10 it moves by -0.13 eV from Γ to the zone's boundary.", "HSE06": -0.7, "screened hybrid": -0.68, "r²SCAN+rVV10": -0.58, "rev-vdW-DF2": -0.51}, {"member": "P_N", "note": "No such level was found in or near the gap."}, {"member": "S_N", "note": "HSE06's gap is 2.28 eV. A carrier spreads over the cell at one of the two charges, so this value depends on the cell's size. In r²SCAN+rVV10 it moves by -0.31 eV from Γ to the zone's boundary. At the charge -1 the carrier is lower when spread over the cell in HSE06, where a higher state that holds it is counted.", "HSE06": 1.39, "screened hybrid": 1.34, "r²SCAN+rVV10": 1.21, "rev-vdW-DF2": 0.96}, {"member": "Cl_N", "note": "HSE06's gap is 2.28 eV.", "HSE06": 0.68, "screened hybrid": 0.58, "r²SCAN+rVV10": 0.48, "rev-vdW-DF2": 0.51}, {"member": "Se_N", "note": "HSE06's gap is 2.28 eV. A carrier spreads over the cell at one of the two charges, so this value depends on the cell's size. In r²SCAN+rVV10 it moves by -0.31 eV from Γ to the zone's boundary.", "HSE06": 1.01, "screened hybrid": 0.95, "r²SCAN+rVV10": 0.83, "rev-vdW-DF2": 0.59}, {"member": "Mo_N", "note": "HSE06's gap is 2.28 eV.", "HSE06": 1.17, "screened hybrid": 1.14, "r²SCAN+rVV10": 0.98, "rev-vdW-DF2": 0.74}, {"member": "Te_N", "note": "HSE06's gap is 2.28 eV.", "HSE06": 0.65, "screened hybrid": 0.65, "r²SCAN+rVV10": 0.53, "rev-vdW-DF2": 0.37}], "agreement": {"margin": 0.1, "all methods": {"on_each_member's_sign": {"agree": 10, "disagree": 0}, "on_each_pair's_order": {"agree": 38, "disagree": 1, "too_close_to_tell": 6}}, "screened hybrid against HSE06": {"on_each_member's_sign": {"agree": 10, "disagree": 0}, "on_each_pair's_order": {"agree": 40, "disagree": 0, "too_close_to_tell": 5}, "mean_difference": -0.025, "mean_absolute_difference_as_percent_of_the_mean_size": 5.0, "mean_absolute_difference_in_changes_between_members_as_percent_of_their_mean_size": 7.1}, "r²SCAN+rVV10 against HSE06": {"on_each_member's_sign": {"agree": 10, "disagree": 0}, "on_each_pair's_order": {"agree": 40, "disagree": 0, "too_close_to_tell": 5}, "mean_difference": -0.107, "mean_absolute_difference_as_percent_of_the_mean_size": 16.6, "mean_absolute_difference_in_changes_between_members_as_percent_of_their_mean_size": 15.3}, "rev-vdW-DF2 against HSE06": {"on_each_member's_sign": {"agree": 10, "disagree": 0}, "on_each_pair's_order": {"agree": 39, "disagree": 0, "too_close_to_tell": 6}, "mean_difference": -0.225, "mean_absolute_difference_as_percent_of_the_mean_size": 32.3, "mean_absolute_difference_in_changes_between_members_as_percent_of_their_mean_size": 30.1}}}]}